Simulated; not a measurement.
{"material": "GaN with Mg on 16.7% of the cation sites and Nb on 8.33% of the cation sites, stress-free", "series": ["GaN with 2n Mg on cation sites and n Nb on cation sites, in a cell of 48 formula units, stress-free: the number n changes", "GaN with 8 X on cation sites and 4 Nb on cation sites, in a cell of 48 formula units, stress-free: the element X changes", "GaN with 8 Mg on cation sites and 4 X on cation sites, in a cell of 48 formula units, stress-free: the element X changes"], "method": "Plane-wave PAW DFT in our DFT code, with static nuclei, in a neutral periodic cell of 48 formula units, Ga36Mg8Nb4N48. Structures were searched with the learned potential PET-MAD, which also proposed the steps, and relaxed on r²SCAN+rVV10's forces at the k-point (¼, ¼, ¼). Values in r²SCAN, PBEsol and LDA are each relaxed again in that functional, on its own lattice, and HSE06's are single points on the r²SCAN+rVV10 structures. Energies, gaps and charges are taken on four k-points that include Γ, after a search for lower electronic states, which also tries spin in the main method, and in the others if the gap is narrow. A gap is between the last filled and the first empty level there, a defect's included. The smooth cutoff is centred at 570 eV, or 510 eV in HSE06. The cell's size and c/a are free, and it keeps its hexagonal shape. The cations are in one fixed quasi-random arrangement. Coordinations are Hoppe's effective ones, with their weighted bond lengths. The dopants' and vacancies' sites aren't searched again in the reversed state, so it can differ in energy. Uniform reversal is a climbing elastic band on which the columns of atoms along c are held in step. The atoms are otherwise free. A barrier is its top over the starting state. That top wasn't tested for a second unstable direction, so a lower way may lie beside it. The polarisation is half the charge that a reversal moves along c, by Berry phases. Those phases, and the images' and the reversed state's energies, are at (¼, ¼, ¼). The steepest slope is the field along c at which the band's own path would run downhill throughout. Nothing is relaxed in a field, so it only estimates the intrinsic coercive field. Real films switch by nuclei and moving walls, at lower fields. The free path holds no atoms, and its barrier depends on the cell's size. It was searched with PET-MAD, on which its way between the saddles rests. The other methods have only the saddle that is highest in the main one.", "known_errors": ["The checks against measurements give mean differences, for r²SCAN+rVV10 unless another method is named. Our marks were set beforehand. A value's is in brackets, and changes between compositions or stresses have to be within 50% of their size, with 80% going the right way.", "The polarisation, against the remanent one of AlScN, AlBN, AlYN, AlGdN, GaScN and ZnMgO films: 7% off on 15 values (mark 10%); the changes are 37% off; 6 of 6 go the right way. This met our marks.", "The steepest slope of a uniform reversal's energy against its polarisation, in stress-free cells, against alloy films' coercive fields: 4.0 times as large on 9 values (mark 50%). This missed our marks. In clamped AlScN it's 6 times. Films switch by nuclei and moving walls.", "That slope's relative changes, against those of coercive fields: the changes are 39% off; 12 of 14 go the right way. This met our marks.", "Barriers have no measured values. Other dopants weren't checked, nor the effects of vacancies.", "VASP's r²SCAN+rVV10 differs by 1% on 6 barriers (of 228 meV per formula unit on average).", "In undoped crystals, on 24 barriers (of 409 meV per formula unit on average), the differences from the RPA are 3% for r²SCAN+rVV10, 4% for r²SCAN, 8% for PBEsol, 4% for LDA and 2% for HSE06.", "The free path is searched twice, the second time harder, and the lower sound one is kept. ", "Our DFT code warns that the Berry phases' mesh is coarse, but 2×2×4 k-points changed 7 polarisations by 0.2% at most.", "Another quasi-random arrangement of the dopants changed 12 uniform barriers by 4% on average, and 19 meV per formula unit at most."], "starting_state": {"r²SCAN+rVV10": {"a_A": 3.232, "c_A": 5.202, "c_over_a": 1.61, "mean_u": 0.3791, "least_and_most_buckling_of_a_column_A": [0.51, 0.71], "volume_per_cation_site_A3": 23.54, "by_element": {"Ga": {"coordination": 3.9, "bond_A": 1.948, "bader_charge_e": 1.65}, "Mg": {"coordination": 3.9, "bond_A": 2.049, "bader_charge_e": 1.7}, "Nb": {"coordination": 3.9, "bond_A": 1.948, "bader_charge_e": 2.36}, "N": {"coordination": 3.9, "bond_A": 1.964, "bader_charge_e": -1.72}}}, "gap_eV": {"r²SCAN+rVV10": 1.9, "HSE06": 2.72}}, "uniform_reversal": {"by the layered hexagonal structure": {"motion": "Each buckled layer flattens, and buckles the other way.", "barrier_meV_per_formula_unit": {"r²SCAN+rVV10": 315.8, "r²SCAN": 326.2, "PBEsol": 296.7, "LDA": 302.4, "HSE06": 324.2}, "polarisation_uC_per_cm2": {"r²SCAN+rVV10": 128.9, "r²SCAN": 128.5, "PBEsol": 128.6, "LDA": 131.0}, "steepest_slope_as_a_field_there_and_back_MV_per_cm": {"r²SCAN+rVV10": [31.8, 30.2], "r²SCAN": [32.8, 30.9], "PBEsol": [29.9, 28.3], "LDA": [30.6, 28.9]}, "reversed_state's_energy_meV_per_formula_unit": {"r²SCAN+rVV10": 4.8, "r²SCAN": 4.8, "PBEsol": 4.5, "LDA": 4.5}, "r²SCAN+rVV10": {"anions'_mean_travel_against_the_cations_A": 1.258, "effective_charge_of_an_anion_over_that_travel_e": -3.01, "images": {"charge_switched_uC_per_cm2": [0.0, 6.6, 16.5, 31.6, 55.0, 87.9, 126.8, 167.4, 201.5, 225.6, 241.2, 251.2, 257.9], "energy_meV_per_formula_unit": [0.0, 17.2, 62.8, 129.6, 210.0, 284.2, 315.4, 282.8, 208.8, 130.5, 64.9, 21.2, 4.8], "largest_force_left_eV_per_A": 0.06}}, "top": {"r²SCAN+rVV10": {"a_A": 3.381, "c_A": 4.559, "c_over_a": 1.348, "mean_u": 0.4988, "least_and_most_buckling_of_a_column_A": [0.0, 0.01], "volume_per_cation_site_A3": 22.57, "by_element": {"Ga": {"coordination": 3.9, "bond_A": 1.974, "bader_charge_e": 1.7}, "Mg": {"coordination": 4.5, "bond_A": 2.092, "bader_charge_e": 1.71}, "Nb": {"coordination": 4.1, "bond_A": 1.992, "bader_charge_e": 2.39}, "N": {"coordination": 4.0, "bond_A": 1.993, "bader_charge_e": -1.76}}}, "gap_eV": {"r²SCAN+rVV10": 1.14, "HSE06": 1.85}}}}, "lowest_free_path_found": {"search": "PET-MAD relaxed 10 paths, towards 1 reversed state. The one that was kept, by its r²SCAN+rVV10 top, began as the route by the layered hexagonal structure, taken by single columns. It has 17 high summits in PET-MAD, of which r²SCAN+rVV10 refined 1.", "barrier_meV_per_formula_unit": {"r²SCAN+rVV10": 100.5, "r²SCAN": 95.6, "PBEsol": 94.5, "LDA": 100.1, "HSE06": 92.6}, "r²SCAN+rVV10": {"barrier_eV_per_cell": 4.82, "barrier_over_the_lowest_uniform_one": 0.32, "columns_at_the_top": {"under a fifth of the way": 7, "on their way": 1, "over four fifths of the way": 16}}, "top": {"r²SCAN+rVV10": {"a_A": 3.249, "c_A": 5.251, "c_over_a": 1.616, "mean_u": 0.5443, "least_and_most_buckling_of_a_column_A": [-0.71, 0.72], "volume_per_cation_site_A3": 24.01, "by_element": {"Ga": {"coordination": 3.9, "bond_A": 1.945, "bader_charge_e": 1.66}, "Mg": {"coordination": 3.9, "bond_A": 2.045, "bader_charge_e": 1.7}, "Nb": {"coordination": 3.9, "bond_A": 1.948, "bader_charge_e": 2.36}, "N": {"coordination": 3.9, "bond_A": 1.961, "bader_charge_e": -1.72}}}, "gap_eV": {"r²SCAN+rVV10": 1.63, "HSE06": 2.4}}}, "changes": {"from": "GaN, stress-free", "the barrier to uniform reversal by the layered hexagonal structure, in meV per formula unit": {"r²SCAN+rVV10": -174.4, "r²SCAN": -169.2, "PBEsol": -171.4, "LDA": -184.6, "HSE06": -165.5, "methods_agree_on_the_sign": "yes"}, "the barrier on the lowest free path found, in meV per formula unit": {"r²SCAN+rVV10": -25.7, "r²SCAN": -24.4, "PBEsol": -24.0, "LDA": -26.5, "HSE06": -23.8, "methods_agree_on_the_sign": "yes"}, "the polarisation that reverses by the layered hexagonal structure, in μC/cm²": {"r²SCAN+rVV10": -5.3, "r²SCAN": -5.0, "PBEsol": -5.1, "LDA": -5.6, "methods_agree_on_the_sign": "yes"}}, "r²SCAN+rVV10_structure_at_the_top_by_the_layered_hexagonal_structure": {"cell_A": [[10.143, 0.0, 0.0], [0.0, 11.712, 0.0], [0.0, 0.0, 9.118]], "fractional_positions": {"Ga": "0.9990 0.0039 0.9698; 0.1611 0.2530 0.9759; 0.9974 0.1640 0.2233; 0.1631 0.4142 0.2322; 0.9990 0.9977 0.4704; 0.1627 0.2477 0.4631; 0.9936 0.1687 0.7163; 0.1561 0.4162 0.7062; 0.9973 0.4962 0.9786; 0.0033 0.6640 0.2091; 0.1669 0.9237 0.2064; 0.9942 0.4996 0.4606; 0.1579 0.7558 0.4720; 0.9972 0.6613 0.7305; 0.1632 0.9218 0.7340; 0.3327 0.1675 0.2129; 0.5017 0.4119 0.2233; 0.5042 0.2463 0.4634; 0.3330 0.4943 0.9683; 0.5048 0.7498 0.9610; 0.4999 0.9253 0.2108; 0.5058 0.7579 0.4792; 0.5053 0.9221 0.7297; 0.8340 0.2520 0.9786; 0.6681 0.1619 0.2033; 0.6692 0.0001 0.4701; 0.8284 0.2476 0.4617; 0.6723 0.1647 0.7379; 0.8368 0.4145 0.7187; 0.6669 0.4992 0.9535; 0.8376 0.7509 0.9610; 0.8350 0.9193 0.2126; 0.6681 0.4951 0.4868; 0.8397 0.7541 0.4791; 0.6758 0.6669 0.7183; 0.8343 0.9205 0.7279", "Mg": "0.1613 0.7524 0.9680; 0.3319 0.0001 0.9750; 0.5023 0.2529 0.9787; 0.3328 0.9998 0.4648; 0.5024 0.4134 0.7176; 0.3332 0.4932 0.4707; 0.6702 0.9973 0.9705; 0.8335 0.4131 0.2213", "Nb": "0.3332 0.1678 0.7270; 0.3319 0.6666 0.2220; 0.3315 0.6654 0.7182; 0.6716 0.6650 0.2231", "N": "0.0017 0.0000 0.2202; 0.1655 0.2489 0.2191; 0.9986 0.1642 0.4712; 0.1557 0.4126 0.4687; 0.9972 0.0027 0.7186; 0.1606 0.2530 0.7184; 0.9982 0.1702 0.9671; 0.1666 0.4186 0.9684; 0.0070 0.5031 0.2191; 0.1692 0.7515 0.2154; 0.0005 0.6663 0.4688; 0.1590 0.9134 0.4749; 0.9977 0.5004 0.7187; 0.1658 0.7472 0.7232; 0.9926 0.6603 0.9693; 0.1576 0.9211 0.9642; 0.3331 0.0029 0.2187; 0.4991 0.2461 0.2197; 0.3312 0.1762 0.4805; 0.5089 0.4125 0.4610; 0.3348 0.0000 0.7195; 0.5016 0.2403 0.7206; 0.3234 0.1740 0.9573; 0.5003 0.4265 0.9789; 0.3302 0.5017 0.2252; 0.4989 0.7528 0.2208; 0.3338 0.6762 0.4691; 0.5079 0.9150 0.4740; 0.3227 0.5040 0.7138; 0.5062 0.7460 0.7188; 0.3401 0.6625 0.9698; 0.4994 0.9069 0.9652; 0.6669 0.9971 0.2219; 0.8329 0.2409 0.2255; 0.6658 0.1636 0.4717; 0.8313 0.4169 0.4701; 0.6713 0.9992 0.7176; 0.8322 0.2518 0.7129; 0.6758 0.1698 0.9688; 0.8312 0.4171 0.9687; 0.6619 0.5067 0.2191; 0.8391 0.7464 0.2221; 0.6681 0.6674 0.4635; 0.8343 0.9153 0.4626; 0.6746 0.5060 0.7203; 0.8360 0.7523 0.7176; 0.6695 0.6682 0.9772; 0.8425 0.9107 0.9765"}}, "run_times": ["one route's r²SCAN+rVV10 relaxations and elastic bands in our DFT code, with starts and steps from PET-MAD (96 atoms): 894 s on 8 vCPUs (AMD EPYC).", "a search for paths with PET-MAD, and its r²SCAN+rVV10 saddles in our DFT code, 2 runs (96 atoms): 3,517 to 6,473 s each on 16 vCPUs (Intel Xeon).", "r²SCAN+rVV10 single points in our DFT code, with a search for lower electronic states and Bader charges (96 atoms): 1,273 s on 8 vCPUs (Intel Xeon).", "the phases, bands and saddle relaxed again in r²SCAN, in our DFT code, with steps from PET-MAD (96 atoms): 477 s on 8 vCPUs (AMD EPYC).", "r²SCAN single points in our DFT code, with a search for lower electronic states (96 atoms): 321 s on 8 vCPUs (AMD EPYC).", "the phases, bands and saddle relaxed again in PBEsol, in our DFT code, with steps from PET-MAD (96 atoms): 525 s on 8 vCPUs (Intel Xeon).", "PBEsol single points in our DFT code, with a search for lower electronic states (96 atoms): 243 s on 8 vCPUs (Intel Xeon).", "the phases, bands and saddle relaxed again in LDA, in our DFT code, with steps from PET-MAD (96 atoms): 565 s on 8 vCPUs (Intel Xeon).", "LDA single points in our DFT code, with a search for lower electronic states (96 atoms): 121 s on 8 vCPUs (Intel Xeon).", "HSE06 single points in our DFT code, with a search for lower electronic states (96 atoms): 3,994 s on 16 vCPUs (AMD EPYC).", "r²SCAN+rVV10 single points in our DFT code, with a search for lower electronic states and Berry phases (96 atoms): 792 s on 8 vCPUs (Intel Xeon).", "r²SCAN single points in our DFT code, with a search for lower electronic states and Berry phases (96 atoms): 1,926 s on 8 vCPUs (Intel Xeon).", "PBEsol single points in our DFT code, with a search for lower electronic states and Berry phases (96 atoms): 197 s on 8 vCPUs (Intel Xeon).", "LDA single points in our DFT code, with a search for lower electronic states and Berry phases (96 atoms): 205 s on 8 vCPUs (Intel Xeon)."]}